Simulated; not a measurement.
{"formula": "BaN2", "space_group": "C2/c", "property": "shifts of the vibrations at Γ with pressure", "method": {"name": "harmonic modes at Γ, from force constants by displacements in r²SCAN, in cells with 2% less and more volume, with the shape and atoms relaxed, in the same magnetic order", "program": "The DFT code, with our own scripts for the modes and their slopes", "known_error": "In our only test on a metal, Sb, the slope was nearly twice the measured one, while in 14 insulators without moments, half of 62 measured slopes, all under 10 cm⁻¹ per GPa, were met within 0.4."}, "notes": ["A Grüneisen parameter is −d ln ν/d ln V, and a slope is that times the frequency over the bulk modulus, both at zero pressure and 0 K.", "In our tests, two codes' Grüneisen parameters differed by up to 0.15 for lines above 170 cm⁻¹, and mostly by up to 0.4 for those from 90 to 150, and none under 90 was compared. For a line near 90 cm⁻¹ that pressure softens fast, they were −5.9 and −4.4.", "In our tests on 20 non-magnetic metals in r²SCAN, 1.5 times the k-points along each axis changed the highest line's Grüneisen parameter by 3% or less in 18, and by 10 and 14% in the other two.", "The magnetic order lowers the symmetry, and so splits some lines. Their means are given.", "The cell's angles change too, so the axes' changes needn't add up to the volume's.", "The k-points can move a metal's low modes far: in our tests a denser mesh raised one by half in one metal, and made a large imaginary one real in another.", "The remaining notes are on the crystal's structure and ground state.", "r²SCAN makes azides too stable beside N₂. So an azide can seem stable though the real one would release energy by giving off N₂."], "caution": "Some of these results are doubtful; see the notes after them.", "structure": {"cell": {"a": 7.162, "b": 4.406, "c": 7.324, "beta": 105.28}, "sites": [["Ba", "4e", 0, 0.1989, 0.25], ["N", "8f", 0.2033, 0.3552, 0.9546]], "relaxed_in": "r²SCAN", "starting_structure": "a measured one from the Crystallography Open Database"}, "values": {"highest_mode_slope_cm-1_per_GPa": 5.1, "highest_mode_gruneisen_parameter": 0.19, "least_gruneisen_parameter_of_modes_from_50_cm-1": 0.13, "modes": [{"frequency_cm-1": 89, "symmetry": "Bg", "allowed_in": "Raman", "gruneisen_parameter": 2.0, "slope_cm-1_per_GPa": 3.2, "kinetic_energy_and_motion": "Ba 99%"}, {"frequency_cm-1": 103, "symmetry": "Ag", "allowed_in": "Raman", "gruneisen_parameter": 1.5, "slope_cm-1_per_GPa": 2.9, "kinetic_energy_and_motion": "Ba 99%"}, {"frequency_cm-1": 122, "symmetry": "Bg", "allowed_in": "Raman", "gruneisen_parameter": 1.4, "slope_cm-1_per_GPa": 3.1, "kinetic_energy_and_motion": "Ba 100%"}, {"frequency_cm-1": 191, "symmetry": "Bu", "allowed_in": "infrared", "gruneisen_parameter": 2.81, "slope_cm-1_per_GPa": 9.6, "kinetic_energy_and_motion": "N 91%; shifts N₂ groups"}, {"frequency_cm-1": 204, "symmetry": "Au", "allowed_in": "infrared", "gruneisen_parameter": 2.59, "slope_cm-1_per_GPa": 9.5, "kinetic_energy_and_motion": "N 92%; shifts N₂ groups"}, {"frequency_cm-1": 223, "symmetry": "Bu", "allowed_in": "infrared", "gruneisen_parameter": 1.99, "slope_cm-1_per_GPa": 7.9, "kinetic_energy_and_motion": "N 83%, Ba 17%; shifts N₂ groups"}, {"frequency_cm-1": 238, "symmetry": "Au", "allowed_in": "infrared", "gruneisen_parameter": 1.61, "slope_cm-1_per_GPa": 6.9, "kinetic_energy_and_motion": "N 96%; shifts N₂ groups"}, {"frequency_cm-1": 292, "symmetry": "Bu", "allowed_in": "infrared", "gruneisen_parameter": 1.25, "slope_cm-1_per_GPa": 6.5, "kinetic_energy_and_motion": "N 92%; shifts N₂ groups"}, {"frequency_cm-1": 307, "symmetry": "Ag", "allowed_in": "Raman", "gruneisen_parameter": 1.22, "slope_cm-1_per_GPa": 6.7, "kinetic_energy_and_motion": "N 99%; turns N₂ groups"}, {"frequency_cm-1": 319, "symmetry": "Bg", "allowed_in": "Raman", "gruneisen_parameter": 1.15, "slope_cm-1_per_GPa": 6.6, "kinetic_energy_and_motion": "N 100%; turns N₂ groups"}, {"frequency_cm-1": 328, "symmetry": "Au", "allowed_in": "infrared", "gruneisen_parameter": 1.09, "slope_cm-1_per_GPa": 6.4, "kinetic_energy_and_motion": "N 95%; shifts N₂ groups"}, {"frequency_cm-1": 335, "symmetry": "Ag", "allowed_in": "Raman", "gruneisen_parameter": 0.91, "slope_cm-1_per_GPa": 5.5, "kinetic_energy_and_motion": "N 100%; turns N₂ groups"}, {"frequency_cm-1": 347, "symmetry": "Bg", "allowed_in": "Raman", "gruneisen_parameter": 0.96, "slope_cm-1_per_GPa": 5.9, "kinetic_energy_and_motion": "N 99%; turns N₂ groups"}, {"frequency_cm-1": 1483, "symmetry": "Bg", "allowed_in": "Raman", "gruneisen_parameter": 0.13, "slope_cm-1_per_GPa": 3.5, "kinetic_energy_and_motion": "N 100%; stretches N–N"}, {"frequency_cm-1": 1544, "symmetry": "Ag", "allowed_in": "Raman", "gruneisen_parameter": 0.19, "slope_cm-1_per_GPa": 5.1, "kinetic_energy_and_motion": "N 100%; stretches N–N"}], "bulk_modulus_GPa": 56, "percent_change_of_axes_for_1_percent_of_volume": {"a": 0.35, "b": 0.32, "c": 0.35}}, "ground_state": {"method": "r²SCAN", "program": "dft", "energy_above_hull_meV_per_atom": 0, "magnetic_order": "antiferromagnetic"}, "notes_on_the_results": {"notes": ["If it's really a metal, free electrons largely hide the infrared lines.", "Its harmonic spectrum, by frozen waves, isn't settled, since shifts of the atoms by about 0.003 Å changed the energy or the moments by more than harmonic forces allow. So its stability isn't known, and the same may have spoilt the numbers here.", "The remaining notes are on the crystal's structure and ground state.", "An estimate puts this formula's other structure higher. It rests on a stored DFT result in the DFT code's r²SCAN.", "Only some starts reach its moments, and DFT often gives such a metal moments that the real one lacks, so this one's may not be real.", "In its magnetic order, a distortion strains the crystal by up to 0.3%, which is averaged out in the structure that is given."]}, "run_times": {"this_property": ["r²SCAN relaxation in a fixed cell, 9 runs (12 atoms, 432 k-points, spin-polarised): from 24 s (3 steps) to 87 s (4 steps) on 16 vCPUs, summing to 7.6 min.", "r²SCAN finite-difference Γ-point phonons with their ground state, 3 runs (12 atoms, 432 k-points, spin-polarised): 48 to 59 min each on 16 vCPUs (Intel Xeon), summing to 2.7 h.", "Together these used 45 vCPU-hours."]}}